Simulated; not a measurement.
{"formula": "Ba13Mg2", "space_group": "P-1", "property": "electric field gradients and quadrupole couplings", "method": {"name": "r²SCAN", "program": "dft", "known_error": "In our tests on 74 crystals, none a known magnet or with a U, 83 quadrupole couplings lay typically 10% from the measured ones, but small ones can be far off, and in four salts with nearly degenerate d orbitals Fe's Mössbauer splittings were mostly 1.6 to 3 times too large."}, "notes": ["The gradients are for atoms at rest. Vzz is the tensor's principal value of largest size. A coupling is the size of eQVzz/h, for the isotope's tabulated quadrupole moment Q (Stone, IAEA, INDC(NDS)-0833, 2021). A site's number counts its element's sites in the structure's order.", "The gradients are those of the magnetic state, whose order, uneven filling of the orbitals or slight distortion can give a site a gradient or an asymmetry that the structure's symmetry forbids. Where it makes a site's atoms differ, the largest is given. An NQR line leaves out the hyperfine field of that order, which would split it."], "caution": "Some of these results are doubtful; see the notes after them.", "values": {"sites": {"Ba1": {"Vzz_1e21_V_per_m2": -5.24, "asymmetry": 0.17, "isotope": "137Ba", "quadrupole_coupling_size_MHz": 29.9, "highest_NQR_line_MHz": 15.0}, "Ba2": {"Vzz_1e21_V_per_m2": 5.71, "asymmetry": 0.4, "isotope": "137Ba", "quadrupole_coupling_size_MHz": 32.6, "highest_NQR_line_MHz": 16.7}, "Ba3": {"Vzz_1e21_V_per_m2": 3.42, "asymmetry": 0.17, "isotope": "137Ba", "quadrupole_coupling_size_MHz": 19.5, "highest_NQR_line_MHz": 9.81}, "Ba4": {"Vzz_1e21_V_per_m2": -2.15, "asymmetry": 0.71, "isotope": "137Ba", "quadrupole_coupling_size_MHz": 12.3, "highest_NQR_line_MHz": 6.62}, "Ba5": {"Vzz_1e21_V_per_m2": 3.95, "asymmetry": 0.82, "isotope": "137Ba", "quadrupole_coupling_size_MHz": 22.5, "highest_NQR_line_MHz": 12.5}, "Ba6": {"Vzz_1e21_V_per_m2": 2.77, "asymmetry": 0.41, "isotope": "137Ba", "quadrupole_coupling_size_MHz": 15.8, "highest_NQR_line_MHz": 8.12}, "Ba7": {"Vzz_1e21_V_per_m2": 3.21, "asymmetry": 0.83, "isotope": "137Ba", "quadrupole_coupling_size_MHz": 18.3, "highest_NQR_line_MHz": 10.2}, "Mg": {"Vzz_1e21_V_per_m2": 0.47, "asymmetry": 0.89, "Vzz_axis": "towards a neighbouring Ba", "isotope": "25Mg", "quadrupole_coupling_size_MHz": 2.24, "highest_NQR_line_MHz": 0.603}}}, "structure": {"cell": {"a": 8.416, "b": 10.644, "c": 11.71, "alpha": 62.62, "beta": 89.92, "gamma": 79.62}, "sites": [["Ba", "1a", 0, 0, 0], ["Ba", "2i", 0.0292, 0.5575, 0.6528], ["Ba", "2i", 0.1749, 1.0119, 0.64], ["Ba", "2i", 0.243, 0.6013, -0.0067], ["Ba", "2i", 0.2939, 0.117, 0.2346], ["Ba", "2i", 0.4189, 0.2127, 0.8422], ["Ba", "2i", 0.4953, 0.346, 0.416], ["Mg", "2i", 0.1897, 0.7292, 0.3233]], "relaxed_in": "r²SCAN", "starting_structure": "a calculated one from the Alexandria database"}, "ground_state": {"method": "r²SCAN", "program": "dft", "energy_above_hull_meV_per_atom": 21, "magnetic_order": "antiferromagnetic", "kind_of_order_is_decided_in_this_method": false}, "notes_on_the_results": {"notes": ["At Ba1, Ba2, Ba3, Ba4, Ba5, Ba6 and Ba7, a coarser mesh of k-points may change the gradient by up to a quarter, or by 0.04 × 10²¹ V/m² where it is small.", "Where the asymmetry is near 1, Vzz's sign and axis say little.", "The remaining notes are on the crystal's structure and ground state.", "The magnetic order is undecided, since the lowest states are too close to rank with confidence. Only some starts reach its moments, and DFT often gives such a metal moments that the real one lacks, so this one's may not be real."]}, "run_times": {"this_property": ["r²SCAN single point with electric field gradients, with its SCF unconverged, 4 runs (30 atoms, spin-polarised): from 23 min (32 k-points) to 1.8 h (75 k-points) on 16 vCPUs, summing to 3.7 h.", "r²SCAN single point with electric field gradients, 2 runs (30 atoms, spin-polarised): 23 min (32 k-points) and 48 min (75 k-points) on 32 vCPUs.", "Together these used 98 vCPU-hours."]}}